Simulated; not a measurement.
{"formula": "NiMnO2F2", "space_group": "P2/c", "property": "magnetic ordering temperature, exchange couplings and magnons", "method": {"name": "r²SCAN+U (U = 2.4 eV on Ni and 1.7 eV on Mn) fit to collinear orders' energies, with a classical Monte Carlo", "program": "The DFT code and UppASD 6.0.2", "known_error": "On oxides and fluorides with a U it was mostly too low, and came within a quarter of the measured ordering temperature for 7 of 9 in our first test but only 1 of 11 in a second, where it gave 0.1 to 2 times the measured one, and it was far too high for a ferromagnetic iodide."}, "notes": ["These values belong to the calculated collinear order, which may well not be the real one, and another order would have others.", "The couplings are from the energies of collinear orders, with the relaxed crystal held. 27 runs were made, in cells of up to 24 atoms. The k-meshes have 36 to 72 points.", "The Curie–Weiss temperature is much rougher than an ordering temperature, and can have the wrong sign where couplings compete.", "A coupling's neighbours are the number of such pairs that an atom of its first site has, on average.", "With a U the couplings and magnons may still be too strong. Classical spins order too low, which can hide that in the temperature.", "The remaining notes are on the crystal's structure and ground state.", "In our tests on oxides, the gap in r²SCAN with a U missed measured ones by 0.5 eV on average, and was about as often too wide as too narrow.", "r²SCAN+U can choose the wrong magnetic order, or give one to a crystal that really has none."], "caution": "Some of these results are doubtful; see the notes after them.", "values": {"neel_temperature_K": 59, "mean_field_temperature_K": 122, "curie_weiss_temperature_K": -34, "model_keeps_the_order": null, "magnon_bandwidth_meV": null, "mean_spins_with_what_they_induce_μB": {"Ni": 2.0, "Mn": 3.0}, "chief_couplings": [{"pair": "Mn–Mn", "distance_Å": 2.78, "neighbours": 2, "spins": "opposed", "J_meV": -0.8}, {"pair": "Mn–Mn", "distance_Å": 4.94, "neighbours": 2, "spins": "parallel", "J_meV": 0.9}, {"pair": "Mn–Mn", "distance_Å": 5.27, "neighbours": 2, "spins": "opposed", "J_meV": 0.33}, {"pair": "Ni–Ni", "distance_Å": 3.07, "neighbours": 2, "spins": "parallel", "J_meV": 0.26}, {"pair": "Ni–Ni", "distance_Å": 4.41, "neighbours": 2, "spins": "opposed", "J_meV": -0.39}, {"pair": "Ni–Ni", "distance_Å": 4.48, "neighbours": 2, "spins": "parallel", "J_meV": -1.0}, {"pair": "Ni–Ni", "distance_Å": 4.94, "neighbours": 2, "spins": "parallel", "J_meV": 0.8}, {"pair": "Ni–Ni", "distance_Å": 5.43, "neighbours": 2, "spins": "parallel", "J_meV": 0.24}, {"pair": "Ni–Mn", "distance_Å": 3.33, "neighbours": 2, "spins": "opposed", "J_meV": -9.3}, {"pair": "Ni–Mn", "distance_Å": 3.54, "neighbours": 2, "spins": "parallel", "J_meV": 6.7}, {"pair": "Ni–Mn", "distance_Å": 3.54, "neighbours": 2, "spins": "parallel", "J_meV": -3.8}, {"pair": "Ni–Mn", "distance_Å": 3.76, "neighbours": 2, "spins": "parallel", "J_meV": 1.9}, {"pair": "Ni–Mn", "distance_Å": 5.44, "neighbours": 4, "spins": "opposed", "J_meV": -0.24}]}, "structure": {"cell": {"a": 4.48, "b": 5.483, "c": 4.939, "beta": 89.86}, "sites": [["Ni", "2e", 0, 0.1668, 0.25], ["Mn", "2f", 0.5, 0.6163, 0.25], ["O", "4g", 0.2779, 0.3928, 0.4291], ["F", "4g", 0.2432, 0.1228, 0.9018]], "relaxed_in": "r²SCAN+U (U = 2.4 eV on Ni and 1.7 eV on Mn)", "starting_structure": "a calculated one, made by putting other elements into a structure from the Materials Project or the Crystallography Open Database and relaxing it with the learned potential PET-OMat"}, "ground_state": {"method": "r²SCAN+U", "program": "dft", "energy_above_hull_meV_per_atom": 42, "magnetic_order": "antiferromagnetic"}, "notes_on_the_results": {"notes": ["They are fitted to E = −Σ J e·e over pairs of unit vectors, so a positive J favours parallel spins. There are 16 couplings, out to 5.4 Å, which take in those of longer bonds. Of the couplings, 2 are too small to tell from none, and taken as none. The fit has no separate term for one bond within that reach. The fit misses the energies by 0.22 meV per spin, where those energies span 29 meV per spin. With only 7 of the couplings it misses by 0.62, so the others may be standing in for something else, and the results are rough.", "All of one atom's couplings add up to: Ni +30.5, Mn +32.1 meV. In such a sum each counts as positive where it favours this order. In the model, parallel spins lie 21 meV per spin above this order, with the structure held.", "Cooled in UppASD, the model ends in a spiral or canted state, 0.14 meV per spin below this order. That gain is 0.9% of the cooled state's energy. In that state the Ni–Mn pairs at 3.33 Å that are opposed in this order have a mean cosine of −0.87, and the Ni–Mn pairs at 3.54 Å that are parallel in this order have a mean cosine of +0.66. The gain is under twice what the fit misses its own energies by, so it doesn't show which state is really lower.", "In a classical Monte Carlo (UppASD) the cooled state orders at 59 K, against 122 K in mean field. That state isn't the collinear order that was calculated, but is nearly level with it and has no net moment either, so its temperatures are taken for the crystal's.", "With the same couplings, quantum spins that all had one S would have mean-field and Curie–Weiss temperatures (S + 1)/S times as large as these classical ones. But the model's moments differ in size, and if the real spins do too, no such factor holds."]}, "run_times": {"this_property": ["r²SCAN+U single point, 16 runs (24 atoms, spin-polarised): from 7 s to 23 s (both of those: 48 k-points) on 16 vCPUs (AMD EPYC), summing to 3.0 min.", "r²SCAN+U single point, 11 runs (spin-polarised): from 12 s (12 atoms, 72 k-points) to 39 s (24 atoms, 36 k-points) on 4 vCPUs (AMD EPYC), summing to 4.3 min.", "UppASD, classical Heisenberg Monte Carlo temperature scan with the model's ground state (8 spins and 80 couplings per cell, supercells of some thousands of spins): 63 s on 16 vCPUs (Intel Xeon).", "Together these used 82 vCPU-minutes."]}}